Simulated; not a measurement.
{"formula": "NaMnVSe3", "space_group": "P2_1/m", "property": "relaxed structure and formation energy", "method": {"name": "r²SCAN", "program": "dft", "known_error": "On compounds other than oxides and halides in our tests, it missed measured formation enthalpies by 0.06 eV per atom and volumes by 1.6% on average. Its competing phases and elements may have used any of our builds. Put on one zero, their energies agreed within 0.13 meV per atom in nine of ten, but about one magnetic run in fifty ended in another state."}, "notes": ["A learned potential took the relaxation's first steps, and DFT finished it. No distortion of lower symmetry was looked for, except any that an order of spins or orbitals brings, so the crystal may be unstable against one.", "The hull is built from a list of measured and predicted phases of these elements, in the same method. Most of those were relaxed by a learned potential and then loosely by DFT, which in a few left the potential's cell as it was.", "In our tests the cohesive energies of 22 transition metals missed by 0.4 eV per atom on average, and a compound carries its elements' errors in proportion.", "A label such as Se1 counts that element's sites, in the structure's order.", "Our list of phases has no other structure of this formula, so none was compared.", "Its gap is called direct or indirect in the zone of the magnetic cell, which is twice as large as the crystal's primitive cell and folds its bands.", "r²SCAN can choose the wrong magnetic order, or give one to a crystal that really has none."], "caution": "Some of these results are doubtful; see the notes after them.", "values": {"formation_energy_eV_per_atom": -1.046, "energy_above_hull_meV_per_atom": 36, "cohesive_energy_eV_per_atom": 3.81, "band_gap_eV": 0.27, "gap_is_direct": true, "least_direct_gap_eV": 0.27, "density_g_per_cm3": 4.52, "volume_Å3_per_atom": 22.41, "magnetic_order": "antiferromagnetic", "kind_of_order_is_decided_in_this_method": true, "net_moment_μB_per_formula_unit": 0.0, "dimensions_of_bonding": 3, "is_polar": false, "nearest_neighbours_Å": {"Mn–Se": 2.42, "V–Se": 2.43, "Na–Se": 3.05}, "neighbours": {"Na": "7 Se at 3.05 to 3.34 Å", "Mn": "4 Se (1 at 2.42, 2 at 2.49 and 1 at 2.52 Å) and 2 Mn at 2.81 Å [MnSe₄ tetrahedron, angles 101 to 112°]", "V": "6 Se (5 at 2.43 to 2.63 and 1 at 3.01 Å) and 2 V at 3.30 Å [VSe₆ octahedron, uneven bonds, angles 81 to 98°]", "Se1": "1 Mn at 2.42 Å, 2 V at 2.63 Å and 3 Na (1 at 3.07 and 2 at 3.11 Å)", "Se2": "3 Mn (2 at 2.49 and 1 at 2.52 Å), 1 V at 3.01 Å and 2 Na at 3.34 Å", "Se3": "3 V (1 at 2.43 and 2 at 2.58 Å) and 2 Na at 3.05 Å"}, "shortest_distances_of_other_pairs_Å": {"Mn–V": 3.34, "Na–Mn": 3.59, "Na–Na": 3.84}, "lowest_mixture_of_other_formulas": [{"formula": "Na2Mn2Se3", "space_group": "C2/c", "share_of_atoms": 0.583, "formation_energy_eV_per_atom": -1.138, "structure_is_from": "the Materials Project"}, {"formula": "V5Se8", "space_group": "C2/m", "share_of_atoms": 0.271, "formation_energy_eV_per_atom": -0.98, "structure_is_from": "the Materials Project"}, {"formula": "V3Se4", "space_group": "C2/m", "share_of_atoms": 0.146, "formation_energy_eV_per_atom": -1.047, "structure_is_from": "the Materials Project"}], "energy_above_that_mixture_meV_per_atom": 36}, "structure": {"cell": {"a": 8.018, "b": 3.842, "c": 9.192, "beta": 108.26}, "sites": [["Na", "2e", 0.3085, 0.25, 0.271], ["Mn", "2e", 0.4151, 0.25, 0.8905], ["V", "2e", 0.8513, 0.25, 0.3808], ["Se", "2e", 0.3724, 0.25, 0.618], ["Se", "2e", 0.7384, 0.25, 0.036], ["Se", "2e", 0.953, 0.25, 0.6598]], "relaxed_in": "r²SCAN", "before_relaxation": {"source": "a calculated one from the Open Quantum Materials Database", "space_group": "P2_1/m", "cell": {"a": 7.654, "b": 3.598, "c": 9.562, "beta": 111.16}, "sites": [["Na", "2e", 0.2386, 0.25, 0.2214], ["Mn", "2e", 0.4151, 0.25, 0.8775], ["V", "2e", 0.8036, 0.25, 0.3347], ["Se", "2e", 0.413, 0.25, 0.6302], ["Se", "2e", 0.7612, 0.25, 0.0537], ["Se", "2e", 0.9424, 0.25, 0.625]]}}, "notes_on_the_results": {"notes": ["The crystal's relaxation moved far from the starting structure.", "Through its 7 Se, Na shares faces with 2 Na, edges with 2 Na, 3 Mn and 4 V, and corners with 3 Mn and 6 V. Through its 4 Se, Mn shares edges with 3 Na, 2 Mn and 2 V, and corners with 3 Na, 2 Mn (Mn–Se–Mn 101°) and 1 V. Through its 6 Se, V shares edges with 4 Na, 2 Mn and 4 V, and corners with 6 Na and 1 Mn.", "The formation energy is relative to bcc Na, antiferromagnetic δ-Mn (lower in r²SCAN than its usual form), bcc V and trigonal Se.", "Calculated moments can open a gap as narrow as this crystal's in one that is really a metal, as r²SCAN's do in TaSe₂, though a real gap may also be wider."]}, "run_times": {"relaxation_and_ground_state": ["The learned potential PET-OMat, first guess at the structure, which DFT may not use (12 atoms): 10 s on 4 vCPUs (AMD EPYC).", "r²SCAN single point (12 atoms, 36 k-points, spin-polarised): 28 s on 4 vCPUs (Intel Xeon).", "r²SCAN single point, 41 runs (spin-polarised): from 5 s to 53 s (both of those: 12 atoms, 120 k-points, light settings) on 16 vCPUs, summing to 14 min.", "r²SCAN relaxation, 6 runs (spin-polarised): from 14 s (12 atoms, 140 k-points, 2 steps) to 77 s (12 atoms, 144 k-points, 12 steps) on 16 vCPUs (Intel Xeon), summing to 4.2 min.", "r²SCAN single point with band energies, 2 runs (24 atoms, 80 k-points, spin-polarised): 49 s (bands at 34 k-points) and 2.1 min (bands at 101 k-points) on 16 vCPUs (Intel Xeon).", "Together these used 5.8 vCPU-hours."]}}